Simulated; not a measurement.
{"formula": "CaRhAs2", "space_group": "P4/nmm", "property": "optical response and colour of a metal", "method": {"name": "r²SCAN", "program": "dft", "known_error": "In our tests on 21 metals, its reflectance near 633 nm missed the measured one by 4 percentage points in the median, but by 19 to 28 in copper, TiN and AuAl₂, and in an earlier test by 38 in VN."}, "notes": ["The spectrum is that of independent particles, without local fields or spin–orbit coupling. The free electrons' damping isn't calculated, but taken as 0.1 eV. The transitions between bands are smeared by 0.1 eV, and their lifetimes, which would smooth peaks and dips, are left out.", "A reflectance is a flat surface's at normal incidence, and the colour is that of its mirror reflection in daylight. They and ε are means over polarisations. The film is free-standing and has that mean ε, and the sunlight is AM1.5G. The sphere is far smaller than the wavelength, and a value for a range is a mean over photon energy. The dip is the lowest clear local minimum from 390 to 750 nm, and its place is only rough.", "The lowest plasmon is taken as the first energy at which ε₁ rises through zero with an ε₂ under 2, or under 5 if that zero is sharp. The strongest peak of energy loss can lie far higher. Over 8 eV ε₁ often grazes zero, so the plasmon can be many eV wide, and another zero could have counted. Its energy hasn't been tested against measurement."], "structure": {"origin_choice": 2, "cell": {"a": 4.003, "c": 10.035}, "sites": [["Ca", "2c", 0.25, 0.25, 0.2753], ["Rh", "2a", 0.75, 0.25, 0], ["As", "2b", 0.75, 0.25, 0.5], ["As", "2c", 0.25, 0.25, 0.8592]], "relaxed_in": "r²SCAN", "starting_structure": "a calculated one from the Alexandria database"}, "values": {"unscreened_plasma_energy_of_free_electrons_eV": 5.14, "least_unscreened_plasma_energy_over_polarisations_eV": 1.26, "polarisation_of_plasmon_and_onset": "across c", "lowest_plasmon_eV": 16.55, "interband_onset_eV": null, "reflectance_percent": {"450 nm": 48, "550 nm": 53, "633 nm": 49, "650 nm": 52}, "permittivity_at_633_nm": {"ε1": 0.39, "ε2": 10}, "dip_in_reflectance": {"wavelength_nm": 400, "reflectance_percent": 39}, "interband_ε2": {"0.5 eV": 63, "0.75 eV": 32, "1 eV": 21, "1.25 eV": 21, "1.5 eV": 12, "2 eV": 11, "3 eV": 7.4, "5 eV": 5.2}, "colour_CIELAB": {"L*": 77, "a*": -6, "b*": 4, "C*": 7}, "sunlight_absorbed_by_an_opaque_piece_percent": 40, "daylight_through_a_10_nm_film_percent": 32, "width_of_hyperbolic_range_eV": 0.71, "absorption_of_a_small_sphere_in_water_um2_per_um3": {"400 to 700 nm": 22, "700 to 1350 nm": 4.5}, "mean_interband_ε2_from_800_to_2500_nm": 26}, "ground_state": {"method": "r²SCAN", "program": "dft", "energy_above_hull_meV_per_atom": 70, "magnetic_order": "none"}, "notes_on_the_results": {"notes": ["The free electrons' plasma energy is 5.14 eV (6.2 across c and 1.3 along c). The plasmon is given for light polarised across c, where the crystal conducts best. That polarisation's ε₁ first rises through zero at 5.09 eV, but with an ε₂ of 4.2 that is too damped to count as a plasmon. With such a loss a zero counts only if its width is under a fifth of its energy, and this one's width is 4.59 eV. The lowest zero that is sharp, or has little loss, is the plasmon at 16.55 eV. By axis, the lowest plasmons are: none under 8 eV (a zero at 5.09 eV is too damped) across c and 7.69 eV (a zero at 0.30 eV is too damped) along c.", "Up to 8 eV, the mean ε₂ of the transitions between bands has local peaks of 15 at 2.2 eV and 7.0 at 5.4 eV. For light polarised across c, the ε₂ of the transitions between bands is already over 1 at 0.3 eV, the lowest energy that is looked at, so no onset is given. A clear window, in which it stays under 1 just above the plasmon, is looked for only where the plasmon lies under 5 eV.", "At 633 nm, by axis, ε is −4.3 + 9.5i across c and 9.8 + 12i along c. Depending on the polarisation, it reflects 53% across c and 39% along c, a contrast of 14 points.", "Between 0.5 and 5 eV, a small sphere of it in water absorbs with its most prominent peak at 4.68 eV, where its cross-section for each volume is 76 μm² per μm³ and ε is −1.8 + 4.0i for the polarisation that absorbs most. The sphere's plasmon needs ε₁ near −3.5 and a small ε₂.", "From 0.43 eV to 1.14 eV the crystal is hyperbolic: ε₁ is negative for one polarisation and positive for another, and in both larger in size than ε₂. The loss matters least at 0.92 eV, where ε is −54 + 35i across c and 21 + 7.5i along c. Its lower end is set by the positive ε₁, and just beyond it ε is 8.0 + 8.1i along c. Its upper end is set by the positive ε₁, and just beyond it ε is 20 + 20i along c.", "The remaining notes are on the crystal's structure and ground state.", "Another structure of this formula, one from Alexandria in space group Pnma, lies 17 meV per atom below the crystal."]}, "run_times": {"this_property": ["r²SCAN single point with independent-particle optics (8 atoms, 384 k-points, 192-point k-mesh for the optics, 125 bands, k·p interpolation between the k-points): 2.1 min on 4 vCPUs (Intel Xeon)."]}}